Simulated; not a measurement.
{"formula": "CrMn2GaN", "space_group": "P4/mmm", "property": "relaxed structure and formation energy", "method": {"name": "r²SCAN", "program": "dft", "known_error": "On magnetic metals in our tests, it missed measured formation enthalpies by 0.08 eV per atom and volumes by 2% on average. Its competing phases and elements may have used any of our builds. Put on one zero, their energies agreed within 0.13 meV per atom in nine of ten, but about one magnetic run in fifty ended in another state."}, "notes": ["A learned potential took the relaxation's first steps, and DFT finished it. No distortion of lower symmetry was looked for, except any that an order of spins or orbitals brings, so the crystal may be unstable against one.", "The hull is built from a list of measured and predicted phases of these elements, in the same method. Most of those were relaxed by a learned potential and then loosely by DFT, which in a few left the potential's cell as it was.", "In our tests the cohesive energies of 22 transition metals missed by 0.4 eV per atom on average, and a compound carries its elements' errors in proportion.", "The states at the Fermi level are averaged over about 0.1 eV.", "Our list of phases has no other structure of this formula, so none was compared.", "r²SCAN can give a metal moments that are too large, or that the real one lacks, and can choose the wrong order.", "r²SCAN's large moments on Mn made several metals' volumes over 5% too large in our tests."], "caution": "Some of these results are doubtful; see the notes after them.", "values": {"formation_energy_eV_per_atom": -0.391, "energy_above_hull_meV_per_atom": 70, "cohesive_energy_eV_per_atom": 3.91, "band_gap_eV": 0.0, "states_at_fermi_level_per_eV_per_atom": 0.41, "unenhanced_sommerfeld_coefficient_mJ_per_K2_per_mol_of_atoms": 0.96, "density_g_per_cm3": 6.58, "volume_Å3_per_atom": 12.4, "magnetic_order": "antiferromagnetic", "kind_of_order_is_decided_in_this_method": true, "net_moment_μB_per_formula_unit": 0.0, "dimensions_of_bonding": 3, "is_polar": false, "nearest_neighbours_Å": {"Cr–N": 1.97, "Mn–N": 1.98, "Mn–Ga": 2.8}, "neighbours": {"Cr": "2 N at 1.97 Å (180° apart), 8 Mn at 2.80 Å and 4 Ga at 2.80 Å", "Mn": "2 N at 1.98 Å (180° apart), 4 Cr at 2.80 Å, 4 Ga at 2.80 Å and 4 Mn at 2.80 Å", "Ga": "8 Mn at 2.80 Å and 4 Cr at 2.80 Å [cuboctahedron]", "N": "2 Cr at 1.97 Å and 4 Mn at 1.98 Å [NCr₂Mn₄ octahedron]"}, "shortest_distances_of_other_pairs_Å": {"Cr–Cr": 3.94, "Ga–Ga": 3.94}, "lowest_mixture_of_other_formulas": [{"formula": "CrN", "space_group": "Fm-3m", "share_of_atoms": 0.4, "formation_energy_eV_per_atom": -0.862, "structure_is_from": "the Materials Project"}, {"formula": "Mn3Ga", "space_group": "I4/mmm", "share_of_atoms": 0.4, "formation_energy_eV_per_atom": -0.172, "structure_is_from": "the Materials Project"}, {"formula": "MnGa", "space_group": "P4/mmm", "share_of_atoms": 0.2, "formation_energy_eV_per_atom": -0.236, "structure_is_from": "the Materials Project"}], "energy_above_that_mixture_meV_per_atom": 70}, "structure": {"cell": {"a": 3.967, "c": 3.939}, "sites": [["Cr", "1a", 0, 0, 0], ["Mn", "2e", 0, 0.5, 0.5], ["Ga", "1c", 0.5, 0.5, 0], ["N", "1b", 0, 0, 0.5]], "relaxed_in": "r²SCAN", "before_relaxation": {"source": "a calculated one from the Alexandria database", "space_group": "P4/mmm", "cell": {"a": 3.784, "c": 3.856}, "sites": [["Cr", "1a", 0, 0, 0], ["Mn", "2e", 0, 0.5, 0.5], ["Ga", "1c", 0.5, 0.5, 0], ["N", "1b", 0, 0, 0.5]]}}, "notes_on_the_results": {"notes": ["The formation energy is relative to antiferromagnetic bcc Cr, antiferromagnetic δ-Mn (lower in r²SCAN than its usual form), α-Ga and N₂ molecules.", "In its magnetic order, a distortion shifts atoms by up to 0.05 Å, which is averaged out in the structure that is given."]}, "run_times": {"relaxation_and_ground_state": ["The learned potential PET-OMat, first guess at the structure, which DFT may not use (5 atoms): 14 s on 4 vCPUs (AMD EPYC).", "r²SCAN single point, 15 runs (spin-polarised): from 9 s (5 atoms, 600 k-points, light settings) to 45 s (10 atoms, 648 k-points) on 4 vCPUs (Intel Xeon), summing to 4.2 min.", "r²SCAN single point (10 atoms, 300 k-points, spin-polarised, light settings): 6 s on 16 vCPUs (AMD EPYC).", "r²SCAN relaxation, with its SCF unconverged (5 atoms, 686 k-points, spin-polarised, 3 steps): 4.1 min on 4 vCPUs (Intel Xeon).", "r²SCAN relaxation (5 atoms, 686 k-points, spin-polarised, 12 steps): 5.0 min on 16 vCPUs (Intel Xeon).", "r²SCAN relaxation (5 atoms, 588 k-points, spin-polarised, 4 steps): 21 s on 4 vCPUs (Intel Xeon).", "r²SCAN relaxation, 2 runs (10 atoms, 294 k-points, spin-polarised, 6 steps): 10 to 17 s each on 16 vCPUs (AMD EPYC).", "r²SCAN single point with band energies (10 atoms, 648 k-points, bands at 178 k-points, spin-polarised): 21 s on 16 vCPUs (AMD EPYC).", "Together these used 2.2 vCPU-hours."]}}